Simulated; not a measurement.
{"series": "Core levels of the products of the adsorption of the methylchlorosilanes on bare W(110)", "what_changes": "the number of Cl", "about": "These values are gathered from the members' own records, and the series may have further members that aren't given here. A pair of members is compared in the methods that have both. The methods disagree on it if two put it in opposite orders, each by more than any stated margin, and it's otherwise too close to tell if one is within that margin. Signs are counted likewise. A percentage is null where the mean size is within the margin. Agreement between methods doesn't show that they're right.", "quantities": [{"quantity": "Si 2p3/2 binding energy from the Fermi level, in eV", "methods_and_checks": ["Plane-wave PAW DFT in VASP 6.6.1, as the difference of total energies with and without a core hole, corrected on a surface for the hole's periodic images. Each functional takes the same structure, which r²SCAN+rVV10 in our DFT code relaxed, mostly from a learned potential's proposal. Each element's binding energies are tied to one measured line, so the functionals' agreement on their size shows little, and it's their changes between members that test them. The runs have a frozen core, and on our test molecules r²SCAN's 2p shifts of Al, Si, P and S were on average 6 to 7% larger than all-electron PySCF's, by up to 0.6 eV, and some metals' were off by as large a share or more. A small shift whose initial- and final-state parts nearly cancel can be off by a larger one. A member with unlike atoms of an element gives the sort that its note names. Unless the quantity names an element, that atom can be of another element from one member to the next, as the one that binds comes first. Outside metals each face has its own zero, its vacuum level, so a change of binding energy between faces includes that of their potentials, and spectra wouldn't show it as it stands. Members can differ in their site and coverage, and their own records have the known errors."], "members": [{"member": "SiMe3Cl", "note": "2p3/2 of Si in C3H9Si, bonded to 3 C, and to 3 W of the surface; its sort is unchecked against measurements", "r²SCAN": 99.86, "RPBE": 99.91, "PBEsol": 99.95}, {"member": "SiCl4", "note": "2p3/2 of Si in ClSi, bonded to Cl, and to 4 W of the surface; its sort is unchecked against measurements", "r²SCAN": 99.34, "RPBE": 99.39, "PBEsol": 99.53}], "agreement": {"margin": 0.1, "all methods": {"on_each_member's_sign": {"agree": 2, "disagree": 0}, "on_each_pair's_order": {"agree": 1, "disagree": 0}}, "RPBE against r²SCAN": {"on_each_member's_sign": {"agree": 2, "disagree": 0}, "on_each_pair's_order": {"agree": 1, "disagree": 0}, "mean_difference": 0.05, "mean_absolute_difference_as_percent_of_the_mean_size": 0.1, "mean_absolute_difference_in_changes_between_members_as_percent_of_their_mean_size": 0.0}, "PBEsol against r²SCAN": {"on_each_member's_sign": {"agree": 2, "disagree": 0}, "on_each_pair's_order": {"agree": 1, "disagree": 0}, "mean_difference": 0.14, "mean_absolute_difference_as_percent_of_the_mean_size": 0.1, "mean_absolute_difference_in_changes_between_members_as_percent_of_their_mean_size": 19.2}}}, {"quantity": "shift of the named atom's line from the free molecule's, in eV", "methods_and_checks": ["Plane-wave PAW DFT in VASP 6.6.1, as the difference of total energies with and without a core hole, corrected on a surface for the hole's periodic images. Each functional takes the same structure, which r²SCAN+rVV10 in our DFT code relaxed, mostly from a learned potential's proposal. Each element's binding energies are tied to one measured line, so the functionals' agreement on their size shows little, and it's their changes between members that test them. The runs have a frozen core, and on our test molecules r²SCAN's 2p shifts of Al, Si, P and S were on average 6 to 7% larger than all-electron PySCF's, by up to 0.6 eV, and some metals' were off by as large a share or more. A small shift whose initial- and final-state parts nearly cancel can be off by a larger one. A member with unlike atoms of an element gives the sort that its note names. Unless the quantity names an element, that atom can be of another element from one member to the next, as the one that binds comes first. Outside metals each face has its own zero, its vacuum level, so a change of binding energy between faces includes that of their potentials, and spectra wouldn't show it as it stands. Members can differ in their site and coverage, and their own records have the known errors."], "members": [{"member": "SiMe3Cl", "note": "2p3/2 of Si in C3H9Si, bonded to 3 C, and to 3 W of the surface; counted from free SiMe3Cl's Si bonded to 3 C and Cl; its sort is unchecked against measurements", "r²SCAN": -2.14, "RPBE": -2.21, "PBEsol": -2.03}, {"member": "SiCl4", "note": "2p3/2 of Si in ClSi, bonded to Cl, and to 4 W of the surface; counted from free SiCl4's Si bonded to 4 Cl; its sort is unchecked against measurements", "r²SCAN": -5.94, "RPBE": -5.84, "PBEsol": -5.54}], "agreement": {"margin": 0.1, "all methods": {"on_each_member's_sign": {"agree": 2, "disagree": 0}, "on_each_pair's_order": {"agree": 1, "disagree": 0}}, "RPBE against r²SCAN": {"on_each_member's_sign": {"agree": 2, "disagree": 0}, "on_each_pair's_order": {"agree": 1, "disagree": 0}, "mean_difference": 0.015, "mean_absolute_difference_as_percent_of_the_mean_size": 2.1, "mean_absolute_difference_in_changes_between_members_as_percent_of_their_mean_size": 4.5}, "PBEsol against r²SCAN": {"on_each_member's_sign": {"agree": 2, "disagree": 0}, "on_each_pair's_order": {"agree": 1, "disagree": 0}, "mean_difference": 0.255, "mean_absolute_difference_as_percent_of_the_mean_size": 6.3, "mean_absolute_difference_in_changes_between_members_as_percent_of_their_mean_size": 7.6}}}, {"quantity": "Cl 2p3/2 binding energy from the Fermi level, in eV", "methods_and_checks": ["Plane-wave PAW DFT in VASP 6.6.1, as the difference of total energies with and without a core hole, corrected on a surface for the hole's periodic images. Each functional takes the same structure, which r²SCAN+rVV10 in our DFT code relaxed, mostly from a learned potential's proposal. Each element's binding energies are tied to one measured line, so the functionals' agreement on their size shows little, and it's their changes between members that test them. The runs have a frozen core, and on our test molecules r²SCAN's 2p shifts of Al, Si, P and S were on average 6 to 7% larger than all-electron PySCF's, by up to 0.6 eV, and some metals' were off by as large a share or more. A small shift whose initial- and final-state parts nearly cancel can be off by a larger one. A member with unlike atoms of an element gives the sort that its note names. Unless the quantity names an element, that atom can be of another element from one member to the next, as the one that binds comes first. Outside metals each face has its own zero, its vacuum level, so a change of binding energy between faces includes that of their potentials, and spectra wouldn't show it as it stands. Members can differ in their site and coverage, and their own records have the known errors."], "members": [{"member": "SiMe3Cl", "note": "2p3/2 of Cl, bonded to 3 W of the surface; its sort is unchecked against measurements", "r²SCAN": 199.62, "RPBE": 199.67, "PBEsol": 199.7}, {"member": "SiCl4", "note": "2p3/2 of Cl, bonded to 3 W of the surface; its sort is unchecked against measurements", "r²SCAN": 199.53, "RPBE": 199.58, "PBEsol": 199.62}], "agreement": {"margin": 0.1, "all methods": {"on_each_member's_sign": {"agree": 2, "disagree": 0}, "on_each_pair's_order": {"agree": 0, "disagree": 0, "too_close_to_tell": 1}}, "RPBE against r²SCAN": {"on_each_member's_sign": {"agree": 2, "disagree": 0}, "on_each_pair's_order": {"agree": 0, "disagree": 0, "too_close_to_tell": 1}, "mean_difference": 0.05, "mean_absolute_difference_as_percent_of_the_mean_size": 0.0, "mean_absolute_difference_in_changes_between_members_as_percent_of_their_mean_size": null}, "PBEsol against r²SCAN": {"on_each_member's_sign": {"agree": 2, "disagree": 0}, "on_each_pair's_order": {"agree": 0, "disagree": 0, "too_close_to_tell": 1}, "mean_difference": 0.085, "mean_absolute_difference_as_percent_of_the_mean_size": 0.0, "mean_absolute_difference_in_changes_between_members_as_percent_of_their_mean_size": null}}}, {"quantity": "shift from the substrate's own line, of a surface atom that the species has changed, in eV", "methods_and_checks": ["Plane-wave PAW DFT in VASP 6.6.1, as the difference of total energies with and without a core hole, corrected on a surface for the hole's periodic images. Each functional takes the same structure, which r²SCAN+rVV10 in our DFT code relaxed, mostly from a learned potential's proposal. Each element's binding energies are tied to one measured line, so the functionals' agreement on their size shows little, and it's their changes between members that test them. The runs have a frozen core, and on our test molecules r²SCAN's 2p shifts of Al, Si, P and S were on average 6 to 7% larger than all-electron PySCF's, by up to 0.6 eV, and some metals' were off by as large a share or more. A small shift whose initial- and final-state parts nearly cancel can be off by a larger one. A member with unlike atoms of an element gives the sort that its note names. Unless the quantity names an element, that atom can be of another element from one member to the next, as the one that binds comes first. Outside metals each face has its own zero, its vacuum level, so a change of binding energy between faces includes that of their potentials, and spectra wouldn't show it as it stands. Members can differ in their site and coverage, and their own records have the known errors."], "members": [{"member": "SiMe3Cl", "note": "4f7/2 of surface W bonded to 10 W, and to Cl of the species; its sort is unchecked against measurements", "r²SCAN": -0.16, "RPBE": -0.16, "PBEsol": -0.15}, {"member": "SiCl4", "note": "4f7/2 of surface W bonded to 10 W, and to Si and Cl of the species; its sort is unchecked against measurements", "r²SCAN": -0.15, "RPBE": -0.16, "PBEsol": -0.16}], "agreement": {"margin": 0.1, "all methods": {"on_each_member's_sign": {"agree": 2, "disagree": 0}, "on_each_pair's_order": {"agree": 0, "disagree": 0, "too_close_to_tell": 1}}, "RPBE against r²SCAN": {"on_each_member's_sign": {"agree": 2, "disagree": 0}, "on_each_pair's_order": {"agree": 0, "disagree": 0, "too_close_to_tell": 1}, "mean_difference": -0.005, "mean_absolute_difference_as_percent_of_the_mean_size": 3.2, "mean_absolute_difference_in_changes_between_members_as_percent_of_their_mean_size": null}, "PBEsol against r²SCAN": {"on_each_member's_sign": {"agree": 2, "disagree": 0}, "on_each_pair's_order": {"agree": 0, "disagree": 0, "too_close_to_tell": 1}, "mean_difference": 0.0, "mean_absolute_difference_as_percent_of_the_mean_size": 6.5, "mean_absolute_difference_in_changes_between_members_as_percent_of_their_mean_size": null}}}]}